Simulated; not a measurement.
{"formula": "CsYSeS", "space_group": "P-3m1", "property": "orbital make-up of the electronic states", "method": {"name": "r²SCAN+rVV10, with Löwdin's projections of the states", "program": "our DFT code", "known_error": "In our tests on 61 crystals, our DFT code and VASP agreed within 0.05 eV on a centre and 1 point on a share nine times in ten, but another choice of orbitals often changes a share by 10 to 60% of itself, and typically moves a centre by 0.1 eV, or by 0.3 for an early metal's d and 0.7 for a metal's p."}, "notes": ["Our DFT code projects the states on free atoms' orbitals, made orthogonal by Löwdin's method, and our own script averages over energy, so counts and shares are approximate.", "A shell's centre is the mean energy of the middle 80% of its filled states, over all its element's atoms, and its marks are the means around their 10% and 90% points. Its count includes its share of the bonds, so a formally empty shell has one too.", "Energies are from the valence-band top, and states are counted down to −17 eV. A shell may have gaps between its marks, so its centre is a mean and needn't be a level. Weight in a distant band can pull a mark far out, and the centre too.", "The shares of the highest filled and the lowest empty state are means over any states that are degenerate with them. Those within 0.3 eV can differ, since a flatter band nearby can outweigh that state.", "The rest of the states lies in shells that aren't named, such as most elements' outer s, or in no orbital, as between the atoms. Most metals' empty p shells aren't projected on, so their neighbours' counts and shares take in part of that weight.", "The empty d shell of Cs isn't projected on, so the other atoms' shares take in part of that weight.", "The d shell of Y is wide enough to take in part of the neighbours' states, so its weight in the filled states can be too high.", "These states are calculated without spin–orbit coupling, which would split Cs 5p and Se 4p.", "The remaining notes are on the crystal's structure and ground state.", "The gap in r²SCAN+rVV10 is typically 20 to 30% too narrow, by our tests."], "values": {"filled_shells": {"Cs 5p": {"electrons_per_atom": 6.0, "centre_eV": -8.37, "lower_mark_eV": -8.9, "upper_mark_eV": -8.1}, "Y 4d": {"electrons_per_atom": 1.7, "centre_eV": null, "lower_mark_eV": null, "upper_mark_eV": -1.3}, "Se 4p": {"electrons_per_atom": 4.9, "centre_eV": -1.53, "lower_mark_eV": -2.6, "upper_mark_eV": -0.6}, "S 3p": {"electrons_per_atom": 5.0, "centre_eV": -1.83, "lower_mark_eV": -2.8, "upper_mark_eV": -0.9}}, "shares_within_0.3_eV_of_the_valence_band_top_percent": {"Se 4p": 93, "Y 4d": 3, "S 3p": 1, "the rest": 2}, "shares_within_0.3_eV_of_the_conduction_band_bottom_percent": {"Y 4d": 64, "S 3p": 3, "Se 4p": 3, "the rest": 30}, "shares_of_the_highest_filled_state_percent": {"Se 4p": 98, "the rest": 2}, "shares_of_the_lowest_empty_state_percent": {"Y 4d": 64, "Se 4p": 2, "S 3p": 2, "the rest": 32}}, "structure": {"cell": {"a": 4.135, "c": 16.308}, "sites": [["Cs", "2d", "1/3", "2/3", 0.2428], ["Y", "1a", 0, 0, 0], ["Y", "1b", 0, 0, 0.5], ["Se", "2d", "1/3", "2/3", 0.5973], ["S", "2d", "1/3", "2/3", 0.9117]], "relaxed_in": "r²SCAN+rVV10", "starting_structure": "a calculated one from the Open Quantum Materials Database"}, "ground_state": {"method": "r²SCAN+rVV10", "program": "our DFT code", "energy_above_hull_meV_per_atom": 4, "magnetic_order": "none"}, "notes_on_the_results": {"notes": ["Part of Y 4d lies far down, among the s bands, which pull its lower mark down to −11.3 eV, and can pull its centre too, which comes out at −2.89 eV, so neither is given as a value.", "The highest energy at which Cs 5p holds most of the states is −7.94 eV, and the next band begins 4.60 eV above that."]}, "run_times": {"this_property": ["Our DFT code, r²SCAN+rVV10 single point with density of states (8 atoms, 147 k-points, 1,024-point k-mesh for the density of states): 16 s on 16 vCPUs (Intel Xeon)."]}}